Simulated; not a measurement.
{"title": "Sb dissolved in TiB₂", "series": ["Guests in TiB₂, between the sites", "Guests in TiB₂, on the B site", "Guests in TiB₂, on the Ti site", "Sb in conducting borides, oxides and phosphides, between the sites", "Sb in conducting borides, oxides and phosphides, on a metal's site", "Sb in conducting borides, oxides and phosphides, on a non-metal's site"], "method": "Plane-wave PAW DFT in our DFT code, in a neutral periodic cell of the ideal crystal, of fixed size, at 0 K, with no zero-point energy or spin–orbit coupling. The learned potentials PET-MAD-S 1.6 and PET-OMat-S 1.0 proposed starting structures, and give none of the values. r²SCAN relaxed them with quicker settings: a 2×2×2 k-mesh, a smearing of 0.2 eV, coarser grids, larger cores for a host's late metals, and plane waves that fade out around 390 eV. r²SCAN's energies are single points at those structures, on a 6×6×5 mesh (interpolated from a coarser one) with that cutoff at 390 eV and a search for lower electronic and magnetic states, and are extrapolated from a smearing of 0.1 eV to none. PBEsol, RPBE and optB86b-vdW gave single points on the coarse mesh, with spin only where r²SCAN has moments and with those structures stretched to each one's own lattice, and take r²SCAN's correction for the mesh.", "definitions": "A solution energy is that of putting one guest atom in the crystal, and is positive where that costs energy. The guest comes from rhombohedral Sb. A removed host atom goes to a reservoir at either of two limits. Each is where the host meets that pure element (hexagonal close-packed Ti; α-rhombohedral B) or, if that comes first, where the other element's vacancies cost nothing. Each method has its own limits, which are named as in r²SCAN. These are outer bounds, which ignore antisites, the host's other compounds and any that the guest would form. A relaxation volume is by how much the defect would swell the crystal at a fixed shape (which the bulk modulus also assumes), from the cell's pressure. The strain energy is roughly what that swelling would take off the solution energy, and hasn't been taken off. A route's highest saddle includes the making of any vacancy, and so is its activation energy in equilibrium, along its easiest direction. Routes and sites that aren't listed aren't compared, and may be lower.", "known_errors": "These solution energies haven't been checked against measurements. Interstitials' barriers in compounds haven't been checked against measurements. In compounds, activation energies were on average 51% off the measured ones, and 9 of 10 were too high. That misses our mark for the values. In tests, a final mesh 1.6 times as dense moved 9 solution energies by 0.03 eV on average (0.9% of their size, and 0.06 eV at most). Cells of twice the size moved 15 solution energies by 0.05 eV on average (1.4% of their size, and 0.19 eV at most). VASP in our DFT code's place moved 9 solution energies by 0.01 eV on average (0.3% of their size, and 0.03 eV at most).", "doubts": ["Some of these results are doubtful; see the notes after them."], "host": {"name": "TiB₂", "structure": "AlB₂ type", "space_group": "P6/mmm (191)", "r²SCAN lattice constants, Å": [3.025, 3.025, 3.222], "r²SCAN bulk modulus, GPa": 263, "supercell": "192 sites, at least 12.1 Å from their images", "formation energy, eV per atom": {"r²SCAN": -1.12, "PBEsol": -1.13, "RPBE": -1.04, "optB86b-vdW": -1.1}, "r²SCAN mean Bader charges, e": {"Ti": 1.54, "B": -0.77}, "r²SCAN chemical potentials, in eV from the pure elements'": {"Ti-rich": {"Ti": 0.0, "B": -1.68}, "B-rich": {"Ti": -3.36, "B": 0.0}}}, "sites": {"on the Ti site": {"solution energy, eV": {"against pure Ti": {"r²SCAN": 9.56, "PBEsol": 9.08, "RPBE": 8.85, "optB86b-vdW": 9.11}, "Ti-rich": {"r²SCAN": 9.56, "PBEsol": 9.08, "RPBE": 8.85, "optB86b-vdW": 9.11}, "B-rich": {"r²SCAN": 6.19, "PBEsol": 5.69, "RPBE": 5.74, "optB86b-vdW": 5.82}}, "agreement": "r²SCAN, PBEsol, RPBE and optB86b-vdW put its value against pure Ti from 8.85 to 9.56 eV, a spread of 7% of r²SCAN's value.", "in r²SCAN": {"guest's nearest atoms' distances, Å": {"B": [2.46, 2.46, 2.46, 2.46, 2.46, 2.46, 2.46, 2.46, 2.46, 2.47, 2.47, 2.47], "Ti": [3.02, 3.02, 3.02, 3.02, 3.02, 3.02]}, "guest's Bader charge, e": 1.09, "guest's Bader volume, Å³": 13.6, "guest's moment, μB": 0.0, "relaxation volume, Å³": 7.7, "those distances in the perfect crystal, Å": {"B": [2.38, 2.38, 2.38, 2.38, 2.38, 2.38, 2.38, 2.38, 2.38, 2.38, 2.38, 2.38], "Ti": [3.02, 3.02, 3.02, 3.02, 3.02, 3.02]}, "guest's distance from the site, Å": 0.0, "largest move of a host atom, Å": 0.11, "strain energy of the fixed cell, eV": 0.03, "atoms around the guest (x y z from it, Å)": "B -1.53 -0.88 1.71; B 0.00 -1.77 1.71; B -1.53 0.89 1.71; B -1.53 0.89 -1.72; B 1.53 -0.88 1.71; B 0.00 1.77 1.71; B -1.53 -0.88 -1.72; B 1.53 -0.88 -1.72; B 0.00 -1.77 -1.72; B 1.53 0.89 1.71; B 0.00 1.77 -1.72; B 1.53 0.89 -1.72; Ti -1.51 -2.62 0.00; Ti -3.02 0.00 0.00; Ti 1.51 2.62 0.00; Ti -1.51 2.62 0.00; Ti 1.51 -2.62 0.00; Ti 3.02 0.00 0.00; Ti 0.00 0.00 3.28; Ti 0.00 0.00 -3.28"}}, "on the B site": {"solution energy, eV": {"against pure B": {"r²SCAN": 9.6, "PBEsol": 9.23, "RPBE": 9.23, "optB86b-vdW": 9.26}, "Ti-rich": {"r²SCAN": 7.92, "PBEsol": 7.54, "RPBE": 7.68, "optB86b-vdW": 7.61}, "B-rich": {"r²SCAN": 9.6, "PBEsol": 9.23, "RPBE": 9.23, "optB86b-vdW": 9.26}}, "agreement": "r²SCAN, PBEsol, RPBE and optB86b-vdW put its value against pure B from 9.23 to 9.60 eV, a spread of 4% of r²SCAN's value.", "in r²SCAN": {"guest's nearest atoms' distances, Å": {"B": [2.05, 2.05, 2.05], "Ti": [2.53, 2.53, 2.53, 2.53, 2.53, 2.53]}, "guest's Bader charge, e": -0.68, "guest's Bader volume, Å³": 16.9, "guest's moment, μB": 0.0, "relaxation volume, Å³": 20.5, "those distances in the perfect crystal, Å": {"B": [1.75, 1.75, 1.75]}, "guest's distance from the site, Å": 0.0, "largest move of a host atom, Å": 0.3, "strain energy of the fixed cell, eV": 0.21, "atoms around the guest (x y z from it, Å)": "B 0.00 -2.05 0.00; B -1.77 1.03 0.00; B 1.77 1.03 0.00; Ti -1.62 -0.93 1.71; Ti 1.62 -0.93 1.71; Ti -1.62 -0.93 -1.71; Ti 1.62 -0.93 -1.71; Ti 0.00 1.87 1.71; Ti 0.00 1.87 -1.71; B 1.55 -2.67 0.00; B -1.55 -2.67 0.00; B 3.09 -0.01 0.00; B -3.09 -0.01 0.00; B 1.54 2.68 0.00; B -1.54 2.68 0.00; B 0.00 0.00 3.24; B 0.00 0.00 -3.24"}}, "added, as an interstitial": {"solution energy, eV": {"r²SCAN": 14.84, "PBEsol": 14.25, "RPBE": 14.21, "optB86b-vdW": 14.27}, "agreement": "r²SCAN, PBEsol, RPBE and optB86b-vdW put it from 14.21 to 14.84 eV, a spread of 4% of r²SCAN's value.", "in r²SCAN": {"form": "The guest is on a site of B, 0.03 Å from its centre. An atom of B (2.8 Å from the guest) lies off the sites, 1.75 Å from an atom of B.", "guest's nearest atoms' distances, Å": {"B": [2.06, 2.07, 2.09], "Ti": [2.52, 2.53, 2.53, 2.54, 2.55, 2.56]}, "guest's Bader charge, e": -0.61, "guest's Bader volume, Å³": 16.9, "guest's moment, μB": 0.0, "relaxation volume, Å³": 29.4, "atoms around the guest (x y z from it, Å)": "B -0.01 -2.06 0.00; B -1.81 1.00 -0.01; B 1.84 0.98 0.10; Ti -0.03 1.84 -1.71; Ti 1.61 -0.97 -1.70; Ti 1.62 -0.93 1.71; Ti -1.62 -0.96 -1.70; Ti -1.63 -0.95 1.71; Ti -0.42 1.84 1.72; B 1.49 1.78 1.62; B 1.53 2.64 0.02; B 1.54 -2.69 0.01; B -3.11 -0.04 -0.01; B -1.59 2.67 -0.04; B -1.56 -2.70 0.01; B 3.15 -0.05 -0.02; B -0.01 -0.03 -3.24; B -0.05 -0.03 3.27; B -0.05 3.48 -0.02", "strain energy of the fixed cell, eV": 0.43}}}, "compared": {"Ti-rich": {"lowest of these sites": {"r²SCAN": "B site", "PBEsol": "B site", "RPBE": "B site", "optB86b-vdW": "B site"}, "each route's highest saddle over the guest on its lowest site, eV": {"as an interstitial": {"r²SCAN": 10.45, "PBEsol": 10.17, "RPBE": 9.85, "optB86b-vdW": 10.07}, "by Ti vacancies": {"r²SCAN": 11.21, "PBEsol": 11.77, "RPBE": 10.37, "optB86b-vdW": 11.19}}, "lowest of these routes": {"r²SCAN": "as an interstitial", "PBEsol": "as an interstitial", "RPBE": "as an interstitial", "optB86b-vdW": "as an interstitial"}}, "B-rich": {"lowest of these sites": {"r²SCAN": "Ti site", "PBEsol": "Ti site", "RPBE": "Ti site", "optB86b-vdW": "Ti site"}, "each route's highest saddle over the guest on its lowest site, eV": {"as an interstitial": {"r²SCAN": 12.17, "PBEsol": 12.02, "RPBE": 11.79, "optB86b-vdW": 11.87}, "by Ti vacancies": {"r²SCAN": 6.21, "PBEsol": 6.84, "RPBE": 6.1, "optB86b-vdW": 6.41}}, "lowest of these routes": {"r²SCAN": "by Ti vacancies", "PBEsol": "by Ti vacancies", "RPBE": "by Ti vacancies", "optB86b-vdW": "by Ti vacancies"}}}, "notes_on_the_results": {"doubts": ["The route as an interstitial has doubts, which its own record lists.", "The route by Ti vacancies has doubts, which its own record lists."]}, "run_times": ["r²SCAN relaxation of the perfect supercell, in our DFT code (192 atoms): 76 s on 16 vCPUs (AMD EPYC).", "r²SCAN single points at the full cutoff, on the fine mesh with a search for lower electronic states, and on the coarse mesh, in our DFT code (192 atoms): 831 s on 16 vCPUs (Intel Xeon).", "single points in PBEsol, RPBE, optB86b-vdW, in our DFT code (192 atoms): 170 s on 8 vCPUs (AMD EPYC).", "relaxations of a reference crystal or molecule in each functional, in our DFT code, 8 runs (2 to 36 atoms): 6 to 56 s each on 8 vCPUs (AMD EPYC).", "a search for single sites' forms with the learned potential PET-OMat-S 1.0, which only proposes structures, 2 runs (192 atoms): 105 to 111 s each on 4 vCPUs (AMD EPYC).", "r²SCAN relaxations of one site, in our DFT code, 2 runs (192 atoms): 94 to 105 s each on 8 vCPUs (AMD EPYC 9755).", "r²SCAN single points at the full cutoff, on the fine mesh with a search for lower electronic states, and on the coarse mesh, in our DFT code, 5 runs (192 to 193 atoms): 29 to 33 s each on one H100.", "single points in PBEsol, RPBE, optB86b-vdW, in our DFT code, 3 runs (192 to 193 atoms): 10 to 18 s each on one H100.", "a search for forms and paths with the learned potential PET-OMat-S 1.0, which only proposes structures, 2 runs (193 atoms): 4,220 to 5,531 s each on 8 vCPUs (AMD EPYC, Intel Xeon).", "a stretch of the search for the lowest path, which is many r²SCAN relaxations and elastic bands, in our DFT code, 2 runs (193 atoms): 841 to 1,580 s each on one H100.", "a search for forms and paths with the learned potential PET-MAD-S 1.6, which only proposes structures (193 atoms): 10,287 s on 8 vCPUs (Intel Xeon)."]}